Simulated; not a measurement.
{"subject": "Diffusion of one Au adatom on Cu(110) under 3% of biaxial tension", "series": ["Adatoms on Cu(110) under 3% of biaxial tension, in which the adatom changes", "Au adatoms on Cu(110), under strain, in which the biaxial strain changes"], "substrate": "The cell has Cu₈₄ and one adatom, in 10.37 × 11.00 Å at 90°, and is 23.1 Å high. It was cut from the fcc crystal (a = 3.561 Å in r²SCAN+rVV10), with close-packed rows along x, and its lowest 36 atoms are held. The clean slab was relaxed in each semilocal method, also from one random shake, which found nothing lower by over 0.02 eV. No other reconstruction was tried, whatever the real face does.", "method": {"r²SCAN+rVV10": "Plane-wave PAW in the DFT code, with a cutoff of 450 eV (the middle of a smooth one), 3 × 3 k-points centred on Γ, Gaussian smearing of 0.15 eV extrapolated to zero, and a dipole correction. Sites and saddles were run without spin, unless a test of each found a lower magnetic state. Each site and saddle is converged to 0.03 eV/Å on DFT's own forces, and each saddle's DFT curvature along its path is negative or nearly zero, unless a doubt says otherwise. Forces had an SCF tolerance of 1e-6 eV an atom, which is looser than the default. Each energy had the default, and the program's search for lower electronic states.", "PBEsol": "Converged in the same way at its own lattice constant (+0.1%), with a cutoff of 420 eV. Its points began at r²SCAN+rVV10's, and it had no search of its own for other sites or paths.", "RPBE": "Converged in the same way at its own lattice constant (+3.2%), with a cutoff of 420 eV. Its points began at r²SCAN+rVV10's, and it had no search of its own for other sites or paths.", "search": "The learned potential PET-MAD-S v1.6.0 and then PET-OMAD-S v1.0.0, corrected to this case's 20 r²SCAN+rVV10 points, proposed the structures. From 7 unlike places it found 1 site and traced 2 paths between sites, and 2 exchanges with one surface atom, of which DFT followed the lowest if it came within about 0.6 eV of the hops. Every energy here is DFT's, but which sites a saddle joins, and the stability of each point in other directions, rest on that corrected potential.", "left_out": "The energies have no zero-point or thermal part, and no spin–orbit coupling. The cell is neutral, and the surface has no defects but those named."}, "known_errors": ["No measurement on a strained, capped, alloyed or partly covered metal was compared. Against 87 measured barriers on flat faces, mostly of metals, r²SCAN+rVV10's median error is 26% (0.08 eV), more often too high than too low, which misses our mark of 20%. Between cases that share an adatom or a substrate and differ by over 0.1 eV, it has the right order in 169 of 186 pairs, with a mean error of 47% of the mean difference. The measurements have errors too, and those of different laboratories sometimes differ severalfold. On the 67 that all three have, the median errors are 25% in r²SCAN+rVV10, 26% in PBEsol and 19% in RPBE.", "Against 26 measured adsorption energies of metal atoms, nearly all on metals, r²SCAN+rVV10's median error is 26% (0.53 eV; always guessing the measured median gives 15%), and it binds too strongly in 21. That misses our mark of 10%.", "A harder search from other starts, begun on another potential, was made for 24 random cases of this sort. It changed none of 31 barriers by over 0.03 eV, and 2 more had a value in only one of the searches. Rearranged structures are only met by chance, and it met one over 0.1 eV below the usual search's lowest in 1 of those cases. In one its lowest site was 1.6 eV (20%) higher.", "In 15 random cases on flat metals, two more layers with a finer k-mesh and more vacuum changed barriers by a mean of 0.01 eV (2% of their mean size) and at most 0.03 eV, and adsorption energies by a mean of 0.04 eV (1% or less of their mean size) and at most 0.14 eV. In 1 case the larger cell gave no barrier. In one more the two cells' lowest sites were unlike structures, 2.8 eV apart.", "In 11 random cases on flat metals, a wider cell changed barriers by a mean of 0.01 eV (3% of their mean size) and at most 0.07 eV, and adsorption energies by a mean of 0.04 eV (1% of their mean size) and at most 0.11 eV. In one more the two cells' lowest sites were unlike structures, 1.1 eV apart."], "meanings": "An adsorption energy is from the clean slab and the free atom, and is negative where the atom binds. A barrier for hopping is the highest saddle on the lowest route that was found from the adatom's lowest site to a copy of it, less that site's energy. A structure counts as rearranged, and not as a site, if an atom of the slab has left its place, or if the adatom lies over 2 Å below where it would touch the slab from above (by covalent radii). In an exchange the adatom takes a surface atom's place, and that atom becomes the adatom. Its barrier also counts from the lowest site.", "energies_eV": {"barrier for hopping, in the easiest direction": {"r²SCAN+rVV10": 0.376, "PBEsol": 0.382, "RPBE": 0.307}, "barrier for hopping, in any other direction": {"r²SCAN+rVV10": 1.183, "PBEsol": 1.209, "RPBE": 0.836}, "barrier for exchange with a surface atom": {"r²SCAN+rVV10": 0.409, "PBEsol": 0.417, "RPBE": 0.37}, "adsorption energy": {"r²SCAN+rVV10": -4.093, "PBEsol": -3.986, "RPBE": -2.909}}, "agreement_between_methods": ["The barrier for hopping spans 0.075 eV among these 3 methods, or 21% of their mean size.", "The adsorption energy spans 1.184 eV among these 3 methods, or 32% of their mean size.", "Of the easiest hop and exchange, the easiest hop is lower in r²SCAN+rVV10, PBEsol and RPBE.", "They agree on the sign of each energy that more than one of them gives."], "rates_per_second": {"about": "At 25, 100, 250 and 400 °C, for crossing one copy of that saddle from the site that its barrier counts from, by transition-state theory with no tunnelling or recrossing. Every method takes r²SCAN+rVV10's prefactors, which treat the adatom alone, on a held slab, as a quantum harmonic oscillator. The prefactors haven't been checked against measurements, and an error of 0.1 eV in a barrier changes a rate 49-fold at 25 °C and 5.6-fold at 400 °C.", "hopping, in the easiest direction": {"prefactor": "1.4e12, 1.4e12, 1.4e12, 1.4e12 (from vibrations of 1.7, 2.6 and 3.3 THz at the site, and 3.1 and 3.3 THz across the saddle)", "r²SCAN+rVV10": "6.1e5, 1.2e7, 3.3e8, 2.1e9", "PBEsol": "4.8e5, 9.6e6, 2.9e8, 1.9e9", "RPBE": "8.9e6, 9.9e7, 1.5e9, 7.0e9", "fastest_over_slowest": "19, 10, 5.3, 3.6"}, "hopping, in any other direction": {"prefactor": "1.9e12, 1.9e12, 1.9e12, 1.9e12 (from vibrations of 1.7, 2.6 and 3.3 THz at the site, and 2.1 and 3.4 THz across the saddle)", "r²SCAN+rVV10": "1.9e-8, 2.0e-4, 7.6e0, 2.6e3", "PBEsol": "6.9e-9, 8.9e-5, 4.3e0, 1.7e3", "RPBE": "1.4e-2, 9.7e0, 1.7e4, 1.0e6", "fastest_over_slowest": "2.0e6, 1.1e5, 3.9e3, 6.2e2"}, "exchange with a surface atom": {"prefactor": "1.4e12, 1.4e12, 1.4e12, 1.4e12 (assumed to be that for hopping in the easiest direction, so these rates may be tenfold off or more)", "r²SCAN+rVV10": "1.7e5, 4.1e6, 1.6e8, 1.2e9", "PBEsol": "1.2e5, 3.2e6, 1.3e8, 1.0e9", "RPBE": "7.7e5, 1.4e7, 3.8e8, 2.3e9", "fastest_over_slowest": "6.2, 4.3, 2.8, 2.2"}}, "routes_in_r²SCAN+rVV10": {"barrier for hopping, in the easiest direction": "The route runs along the close-packed rows. On the corrected potential the route has 1 move, of 2.6 Å, and advances by (-2.6, 0.0) Å.", "barrier for hopping, in any other direction": "The route runs across the close-packed rows. On the corrected potential the route has 1 move, of 3.7 Å, and advances by (0.0, 3.7) Å.", "barrier for exchange with a surface atom": "On the corrected potential the Cu atom that is pushed out ends 4.6 Å from where the adatom was, across the close-packed rows."}, "sites_and_saddles_in_r²SCAN+rVV10": {"lowest site": {"place": "a hollow of the trough", "nearest_neighbours_A": "1 Cu at 2.49, 1 Cu at 2.59, 3 Cu at 2.60", "height_over_the_clean_slab's_outermost_atom_A": 1.29, "most_displaced_atom_of_the_slab": "Cu, by 0.12 Å", "adatom's_Bader_charge_e": -0.43, "adatom's_Hirshfeld_moment_muB": 0.0, "change_in_the_work_function_eV": 0.03, "atoms_around_the_adatom_A": "Au 0.00 0.00 0.00; Cu 0.00 0.00 -2.49; Cu 1.31 1.86 -1.25; Cu -1.32 1.86 -1.25; Cu 1.31 -1.86 -1.25; Cu -1.32 -1.86 -1.25; Cu 2.61 0.00 -2.37; Cu -2.62 0.00 -2.37"}, "saddle of the hop in the easiest direction": {"energy_over_the_lowest_site_eV": 0.376, "place": "a long bridge, in the trough", "nearest_neighbours_A": "2 Cu at 2.45, 2 Cu at 2.65", "height_over_the_clean_slab's_outermost_atom_A": 1.27, "most_displaced_atom_of_the_slab": "Cu, by 0.25 Å", "adatom's_Bader_charge_e": -0.4, "adatom's_Hirshfeld_moment_muB": 0.0, "change_in_the_work_function_eV": 0.01, "adatom's_rough_share_of_the_motion_along_the_path": 0.89, "atoms_around_the_adatom_A": "Au 0.00 0.00 0.00; Cu 0.00 -2.09 -1.28; Cu 0.00 2.09 -1.28; Cu -1.28 0.00 -2.32; Cu 1.28 0.00 -2.32; Cu -2.57 -1.85 -1.24; Cu 2.57 -1.85 -1.24; Cu -2.57 1.86 -1.24; Cu 2.57 1.86 -1.24; Cu 0.00 -1.85 -3.65; Cu 0.00 1.85 -3.65"}, "saddle of the hop in another direction": {"energy_over_the_lowest_site_eV": 1.183, "place": "a short bridge, on a row", "nearest_neighbours_A": "2 Cu at 2.43", "height_over_the_clean_slab's_outermost_atom_A": 2.02, "most_displaced_atom_of_the_slab": "Cu, by 0.08 Å", "adatom's_Bader_charge_e": -0.36, "adatom's_Hirshfeld_moment_muB": 0.0, "change_in_the_work_function_eV": 0.08, "adatom's_rough_share_of_the_motion_along_the_path": 0.98, "atoms_around_the_adatom_A": "Au 0.00 0.00 0.00; Cu -1.37 0.00 -2.01; Cu 1.37 0.00 -2.01; Cu 0.00 -1.82 -3.10; Cu 0.00 1.83 -3.10; Cu -1.30 -3.66 -2.03; Cu 1.30 -3.66 -2.03; Cu -1.30 3.67 -2.03; Cu 1.30 3.67 -2.03; Cu -3.91 0.00 -2.02; Cu 3.91 0.00 -2.03"}, "saddle of the exchange": {"energy_over_the_lowest_site_eV": 0.409, "nearest_neighbours_A": "1 Cu at 2.47, 1 Cu at 2.48, 1 Cu at 2.55, 1 Cu at 2.66, 1 Cu at 2.71", "height_over_the_clean_slab's_outermost_atom_A": 0.99, "most_displaced_atom_of_the_slab": "Cu, by 1.04 Å, with its neighbours 1 Cu at 2.33, 1 Cu at 2.36, 1 Au at 2.48, 2 Cu at 2.65, 1 Cu at 2.71 Å", "adatom's_Bader_charge_e": -0.46, "adatom's_Hirshfeld_moment_muB": 0.0, "change_in_the_work_function_eV": 0.06, "adatom's_rough_share_of_the_motion_along_the_path": 0.45, "atoms_around_the_adatom_A": "Au 0.00 0.00 0.00; Cu 1.00 0.46 -2.22; Cu -0.41 -2.38 -0.55; Cu -0.38 2.33 -0.97; Cu -1.64 0.41 -2.05; Cu 2.09 -1.43 -0.95; Cu 2.20 2.22 -0.97; Cu -2.87 -1.49 -0.96; Cu -0.35 -1.47 -3.27; Cu -2.95 2.25 -0.98; Cu -0.35 2.26 -3.37; Cu 1.02 -3.33 -2.16; Cu 3.54 0.38 -2.07"}, "end of the exchange": {"nearest_neighbours_A": "1 Cu at 2.58, 1 Cu at 2.60, 1 Cu at 2.61, 1 Cu at 2.63, 2 Cu at 2.64, 1 Cu at 2.66, 1 Cu at 2.71", "height_over_the_clean_slab's_outermost_atom_A": 0.22, "most_displaced_atom_of_the_slab": "Cu, by 2.64 Å, with its neighbours 1 Cu at 2.32, 1 Cu at 2.41, 1 Cu at 2.48, 1 Cu at 2.51, 1 Au at 2.58 Å", "place": "in the place of the atom that it pushed out", "adatom's_Bader_charge_e": -0.5, "adatom's_Hirshfeld_moment_muB": 0.0, "change_in_the_work_function_eV": -0.02, "atoms_around_the_adatom_A": "Au 0.00 0.00 0.00; Cu -1.48 -1.91 0.89; Cu -0.01 0.00 -2.60; Cu 1.31 1.84 -1.30; Cu -1.34 1.85 -1.31; Cu 2.63 -0.01 -0.20; Cu 1.32 -1.88 -1.30; Cu -2.66 0.00 -0.18; Cu -1.34 -1.87 -1.42; Cu 2.59 -0.02 -2.59; Cu -0.02 3.66 -0.21; Cu -0.05 -3.68 -0.18; Cu -2.62 0.00 -2.60"}}, "clean_surface": {"work_function_eV": {"r²SCAN+rVV10": 4.5, "PBEsol": 4.54, "RPBE": 4.24}, "top_layer's_d_band_centre_from_the_Fermi_level_eV": {"r²SCAN+rVV10": {"Cu": -2.35}}}, "free_atom": {"moment_muB": {"r²SCAN+rVV10": 1.0, "PBEsol": 1.0, "RPBE": 1.0}}, "run_times": ["r²SCAN+rVV10 relaxation of a bulk metal in the DFT code (1 atoms): 8 s on 8 vCPUs (AMD EPYC).", "r²SCAN+rVV10 relaxation of a clean slab (84 atoms): 434 s on 16 vCPUs (AMD EPYC).", "search for sites and paths on the learned potential PET-MAD-S v1.6.0 (85 atoms): 184 s on 8 vCPUs (AMD EPYC).", "r²SCAN+rVV10 single points that steer the search in the DFT code, 3 runs (85 atoms): 15 to 18 s each on one H100.", "search for sites and paths on the learned potential PET-OMAD-S v1.0.0, corrected to the DFT points so far, 2 runs (85 atoms): 182 to 199 s each on 8 vCPUs (AMD EPYC, Intel Xeon).", "r²SCAN+rVV10 points that settle a minimum, and its search for lower states, in the DFT code, 2 runs (85 atoms): 37 to 46 s each on one H100.", "r²SCAN+rVV10 points that settle a saddle, and its search for lower states, in the DFT code, 4 runs (85 atoms): 44 to 53 s each on one H100.", "r²SCAN+rVV10 single point of a clean slab, with the search for lower states, in the DFT code (84 atoms): 837 s on 16 vCPUs (AMD EPYC).", "r²SCAN+rVV10 states of a free atom in the DFT code (1 atoms): 21 s on 8 vCPUs (AMD EPYC).", "r²SCAN+rVV10 single points for the adatom's vibrations in the DFT code, 3 runs (85 atoms): 22 to 56 s each on one H100.", "PBEsol relaxation of a bulk metal in the DFT code (1 atoms): 7 s on 8 vCPUs (AMD EPYC).", "PBEsol relaxation of a clean slab, 2 runs (84 atoms): 41 to 439 s each on 16 vCPUs (AMD EPYC).", "PBEsol single point of a clean slab, with the search for lower states, in the DFT code (84 atoms): 490 s on 16 vCPUs (AMD EPYC).", "PBEsol states of a free atom in the DFT code (1 atoms): 10 s on 8 vCPUs (AMD EPYC).", "PBEsol points that settle a minimum, and its search for lower states, in the DFT code (85 atoms): 29 s on one H100.", "PBEsol points that settle a saddle, and its search for lower states, in the DFT code, 4 runs (85 atoms): 30 to 43 s each on one H100.", "RPBE relaxation of a bulk metal in the DFT code (1 atoms): 6 s on 8 vCPUs (AMD EPYC).", "RPBE relaxation of a clean slab, 2 runs (84 atoms): 35 to 494 s each on 16 vCPUs (AMD EPYC).", "RPBE single point of a clean slab, with the search for lower states, in the DFT code (84 atoms): 509 s on 16 vCPUs (AMD EPYC).", "RPBE states of a free atom in the DFT code (1 atoms): 9 s on 8 vCPUs (AMD EPYC).", "RPBE points that settle a minimum, and its search for lower states, in the DFT code (85 atoms): 34 s on one H100.", "RPBE points that settle a saddle, and its search for lower states, in the DFT code, 4 runs (85 atoms): 29 to 42 s each on one H100."]}